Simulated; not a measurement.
{"formula": "Zr5Ga2Sb2", "space_group": "Cmce", "property": "relaxed structure and formation energy", "method": {"name": "r²SCAN", "program": "dft", "known_error": "On compounds other than oxides and halides in our tests, it missed measured formation enthalpies by 0.06 eV per atom and volumes by 1.6% on average. Its competing phases and elements may have used any of our builds. Put on one zero, their energies agreed within 0.13 meV per atom in nine of ten, but about one magnetic run in fifty ended in another state."}, "notes": ["A learned potential took the relaxation's first steps, and DFT finished it. No distortion of lower symmetry was looked for, except any that an order of spins or orbitals brings, so the crystal may be unstable against one.", "The values with spin–orbit coupling rest on a further run, with no atom moved. All the others leave it out.", "The hull is built from a list of measured and predicted phases of these elements, in the same method. Most of those were relaxed by a learned potential and then loosely by DFT, which in a few left the potential's cell as it was.", "In our tests the cohesive energies of 22 transition metals missed by 0.4 eV per atom on average, and a compound carries its elements' errors in proportion.", "The states at the Fermi level are averaged over about 0.1 eV.", "A label such as Zr1 counts that element's sites, in the structure's order.", "The formation energy is relative to ω-Zr (lower in r²SCAN than its usual form), α-Ga and rhombohedral Sb.", "Our list of phases has no other structure of this formula, so none was compared."], "structure": {"cell": {"a": 14.273, "b": 7.424, "c": 7.357}, "sites": [["Zr", "4a", 0, 0, 0], ["Zr", "16g", 0.1271, 0.1679, 0.33], ["Ga", "8f", 0, 0.1275, 0.6263], ["Sb", "8d", 0.207, 0, 0]], "relaxed_in": "r²SCAN", "before_relaxation": {"source": "a calculated one from the Alexandria database", "space_group": "Cmce", "cell": {"a": 14.315, "b": 7.445, "c": 7.377}, "sites": [["Zr", "4a", 0, 0, 0], ["Zr", "16g", 0.1277, 0.169, 0.3292], ["Ga", "8f", 0, 0.1274, 0.6263], ["Sb", "8d", 0.2075, 0, 0]]}}, "values": {"formation_energy_eV_per_atom": -0.789, "energy_above_hull_meV_per_atom": 26, "cohesive_energy_eV_per_atom": 5.15, "band_gap_eV": 0.0, "states_at_fermi_level_per_eV_per_atom": 0.7, "unenhanced_sommerfeld_coefficient_mJ_per_K2_per_mol_of_atoms": 1.65, "density_g_per_cm3": 7.15, "volume_Å3_per_atom": 21.66, "magnetic_order": "none", "formation_energy_with_spin_orbit_eV_per_atom": -0.79, "band_gap_with_spin_orbit_eV": 0.0, "states_at_fermi_level_with_spin_orbit_per_eV_per_atom": 0.7, "dimensions_of_bonding": 3, "is_polar": false, "nearest_neighbours_Å": {"Ga–Ga": 2.65, "Zr–Ga": 2.8, "Zr–Sb": 2.95}, "neighbours": {"Zr1": "4 Ga (2 at 2.91 and 2 at 2.92 Å), 2 Sb at 2.95 Å and 8 Zr (4 at 3.28 and 4 at 3.31 Å)", "Zr2": "3 Ga (1 at 2.80, 1 at 2.85 and 1 at 2.86 Å), 3 Sb (1 at 2.95, 1 at 2.96 and 1 at 2.99 Å) and 5 Zr at 3.28 to 3.70 Å", "Ga": "1 Ga at 2.65 Å and 8 Zr at 2.80 to 2.92 Å", "Sb": "7 Zr (3 at 2.95, 2 at 2.96 and 2 at 2.99 Å)"}, "shortest_distances_of_other_pairs_Å": {"Sb–Sb": 3.88}, "lowest_mixture_of_other_formulas": [{"formula": "Zr5GaSb3", "space_group": "P6_3/mcm", "share_of_atoms": 0.5, "formation_energy_eV_per_atom": -0.873, "structure_is_by_analogy": true}, {"formula": "ZrGa", "space_group": "I4_1/amd", "share_of_atoms": 0.278, "formation_energy_eV_per_atom": -0.724, "structure_is_from": "the Materials Project"}, {"formula": "Zr5GaSb2", "space_group": "I4/mcm", "share_of_atoms": 0.222, "formation_energy_eV_per_atom": -0.799, "structure_is_from": "our own calculations"}], "energy_above_that_mixture_meV_per_atom": 26}, "notes_on_the_results": {"notes": ["The relaxed crystal is itself among the listed phases, one from Alexandria.", "No lower state came from starting with parallel or opposed spins."]}, "run_times": {"relaxation_and_ground_state": ["The learned potential PET-MAD, first guess at the structure, which DFT may not use (18 atoms): 10 s on 4 vCPUs (Intel Xeon).", "r²SCAN single point, 9 runs (18 atoms): from 18 s (90 k-points, light settings) to 3.2 min (90 k-points, spin-polarised, light settings) on 4 vCPUs (Intel Xeon), summing to 13 min.", "r²SCAN single point, 3 runs (18 atoms, 90 k-points, spin-polarised, light settings): 11 to 26 s each on 16 vCPUs, summing to 51 s.", "r²SCAN relaxation (18 atoms, 96 k-points, 5 steps): 58 s on 4 vCPUs (Intel Xeon 6975P-C).", "r²SCAN single point with band energies (18 atoms, 128 k-points, bands at 127 k-points): 3 s on one H100 GPU.", "r²SCAN single point with density of states (18 atoms, 48 k-points, 384-point k-mesh for the density of states): 36 s on 4 vCPUs (Intel Xeon 6975P-C).", "r²SCAN+SOC single point with density of states (18 atoms, 48 k-points, 384-point k-mesh for the density of states): 5 s on one H100 GPU.", "Together these used 72 vCPU-minutes and 8 s of an H100."]}}